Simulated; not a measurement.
{"formula": "CsSrCrO4", "space_group": "P2_1/m", "property": "effective masses", "method": {"name": "r²SCAN+U without spin–orbit coupling or phonons, as the bare bands' conductivity masses, averaged over each edge's carriers at 300 K", "program": "The DFT code and BoltzTraP2 26.3.1"}, "notes": ["A carrier's mass is the harmonic mean over directions.", "The distance to the next band is the least at one k-point, among the states within 0.1 eV of the edge.", "A density-of-states mass is that of one band with both spins which would hold as many carriers.", "The moments are held in their order, which a real crystal may have lost at 300 K. Another order, even of nearly the same energy, can halve or double a heavy mass.", "Values are capped at 50 mₑ. A heavier mass is only rough, and the interpolation's noise can make it far too light.", "These masses can depend strongly on the U, and with the same U two codes differed by a quarter in one of our tests. Real carriers in such a crystal may hop as small polarons, which are left out.", "Coordinates of k are in the reciprocal axes of the conventional cell.", "The remaining notes are on the crystal's structure and ground state.", "r²SCAN+U can choose the wrong magnetic order, or give one to a crystal that really has none."], "caution": "Some of these results are doubtful; see the notes after them.", "structure": {"cell": {"a": 6.073, "b": 5.907, "c": 7.981, "beta": 106.82}, "sites": [["Cs", "2e", 0.2057, 0.25, 0.4319], ["Sr", "2e", 0.2735, 0.25, 0.9514], ["Cr", "2e", 0.729, 0.25, 0.8327], ["O", "2e", 0.9066, 0.25, 0.7032], ["O", "2e", 0.9069, 0.25, 0.0405], ["O", "4f", 0.4519, 0.5239, 0.1925]], "relaxed_in": "r²SCAN+U (U = 1 eV on Cr)", "starting_structure": "a calculated one from the Alexandria database"}, "values": {"electron_mass_mₑ": 5.0, "electron_masses_by_direction_mₑ": {"along b": 3.3, "along a": 3.9, "normal to the ab plane": 22}, "electron_density_of_states_mass_mₑ": 3.2, "effective_density_of_conduction_states_at_300_K_per_cm3": 1.4e+20, "conduction_bottom_at": "Γ", "distance_to_the_next_conduction_band_of_its_spin_eV": 0.14, "distance_to_the_conduction_bottom_of_the_other_spin_eV": 0.8, "hole_mass_mₑ": 8.4, "hole_masses_by_direction_mₑ": {"along b": 3.8, "at 8° from c": 13, "at 8° from the normal to the bc plane": "over 50"}, "hole_density_of_states_mass_mₑ": 5.3, "effective_density_of_valence_states_at_300_K_per_cm3": 3.1e+20, "valence_top_at": "zone-boundary point k = (0, 0, 0.5)", "distance_to_the_next_valence_band_of_its_spin_eV": 0.02, "distance_to_the_valence_top_of_the_other_spin_eV": 2.47}, "ground_state": {"method": "r²SCAN+U", "program": "dft", "energy_above_hull_meV_per_atom": 54, "magnetic_order": "ferromagnetic", "kind_of_order_is_decided_in_this_method": false}, "notes_on_the_results": {"notes": ["Holes, whose edge lies at the zone-boundary point k = (0, 0, 0.5): 3.76 mₑ along b, 12.9 at 8° from c and 83 at 8° from the normal to the bc plane, with a harmonic mean of 8.44. Their density-of-states mass, that of one band with both spins which would hold as many carriers as all their valleys do, is 5.32 mₑ. At the edge's own wavevector, the next band of its spin lies 0.14 eV lower. Among the states within 0.1 eV of the edge, that vertical distance falls to about 0.02 eV. The other spin's edge lies about 2.47 eV lower.", "The gap of these bands, 0.51 eV, is well under HSE06's, 2.25, but HSE06 can overstate the gaps of such compounds, so either may be the nearer.", "The real crystal may be a metal, without these band edges.", "The remaining notes are on the crystal's structure and ground state.", "The magnetic order is undecided, since the lowest states are too close to rank with confidence.", "In our tests on oxides of tetravalent or pentavalent Cr, so narrow a gap in r²SCAN with a U was typically a quarter of HSE06's. So it may be several times too narrow, though the only one that we could set against measurement was too wide."], "on_the_method": {"known_error": "We have no test on magnets or on bands as narrow as its electrons' and holes', whose masses depend strongly on the functional and the U, and whose real carriers often hop as small polarons."}}, "run_times": {"this_property": ["r²SCAN+U single point with band energies, 4 runs (14 atoms, 160 k-points, spin-polarised): from 30 s (bands at 320 k-points) to 52 s (bands at 289 k-points) on 16 vCPUs, summing to 2.7 min.", "BoltzTraP2, band interpolation and Boltzmann transport (14 atoms, 4 bands, 316 irreducible k-points): 4 s on 4 vCPUs (AMD EPYC).", "Together these used 44 vCPU-minutes."]}}